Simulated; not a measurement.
{"formula": "Sr3SnSe4", "space_group": "P4/mmm", "property": "electric field gradients and quadrupole couplings", "method": {"name": "r²SCAN+rVV10", "program": "dft", "known_error": "In our tests on 74 crystals, 83 quadrupole couplings of various elements lay typically 10% from the measured ones, and within 25% four times in five, though small ones can be far off."}, "notes": ["The gradients are for atoms at rest. Vzz is the tensor's principal value of largest size. A coupling is the size of eQVzz/h, for the isotope's tabulated quadrupole moment Q (Stone, IAEA, INDC(NDS)-0833, 2021). A site's number counts its element's sites in the structure's order.", "Spin–orbit coupling is left out, which can move the gradients at and beside Sn. In our tests it moved some heavy elements' by next to nothing, and Bi's in Bi₂Se₃ by over half."], "caution": "The crystal's structure or ground state is in some doubt; see the notes after the results.", "structure": {"cell": {"a": 4.371, "c": 12.399}, "sites": [["Sr", "1a", 0, 0, 0], ["Sr", "2h", 0.5, 0.5, 0.2531], ["Sn", "1b", 0, 0, 0.5], ["Se", "1c", 0.5, 0.5, 0], ["Se", "1d", 0.5, 0.5, 0.5], ["Se", "2g", 0, 0, 0.2532]], "relaxed_in": "r²SCAN+rVV10", "starting_structure": "a calculated one, made by putting other elements into a structure from the Materials Project or the Crystallography Open Database and relaxing it with the learned potential PET-OMat"}, "values": {"sites": {"Sr1": {"Vzz_1e21_V_per_m2": 1.76, "asymmetry": 0.0, "Vzz_axis": "along c (towards a neighbouring Se)", "isotope": "87Sr", "quadrupole_coupling_size_MHz": 13.0, "highest_NQR_line_MHz": 2.16}, "Sr2": {"Vzz_1e21_V_per_m2": 0.36, "asymmetry": 0.0, "Vzz_axis": "along c (towards a neighbouring Se)", "isotope": "87Sr", "quadrupole_coupling_size_MHz": 2.65, "highest_NQR_line_MHz": 0.442}, "Sn": {"Vzz_1e21_V_per_m2": 1.21, "asymmetry": 0.0}, "Se1": {"Vzz_1e21_V_per_m2": 0.9, "asymmetry": 0.0}, "Se2": {"Vzz_1e21_V_per_m2": -19.6, "asymmetry": 0.0}, "Se3": {"Vzz_1e21_V_per_m2": 8.92, "asymmetry": 0.0}}}, "ground_state": {"method": "r²SCAN+rVV10", "program": "dft", "energy_above_hull_meV_per_atom": 23, "magnetic_order": "none"}, "notes_on_the_results": {"notes": ["The remaining notes are on the crystal's structure and ground state.", "At its size, the gap in r²SCAN+rVV10 is typically 20 to 40% too narrow, by our tests, and can be under half the real one."]}, "run_times": {"this_property": ["r²SCAN+rVV10 single point with electric field gradients (8 atoms, 144 k-points): 11 s on 4 vCPUs (AMD EPYC)."]}}